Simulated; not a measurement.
{"formula": "HfNbCAs", "space_group": "P6_3mc", "property": "electric field gradients and quadrupole couplings", "method": {"name": "r²SCAN", "program": "dft", "known_error": "In our tests on 74 crystals, 83 quadrupole couplings of various elements lay typically 10% from the measured ones, and within 25% four times in five, though small ones can be far off."}, "notes": ["The gradients are for atoms at rest. Vzz is the tensor's principal value of largest size. A coupling is the size of eQVzz/h, for the isotope's tabulated quadrupole moment Q (Stone, IAEA, INDC(NDS)-0833, 2021).", "Spin–orbit coupling is left out, which can move the gradients at and beside Hf. In our tests it moved some heavy elements' by next to nothing, and Bi's in Bi₂Se₃ by over half."], "caution": "Some of these results are doubtful; see the notes after them.", "structure": {"cell": {"a": 3.372, "c": 12.177}, "sites": [["Hf", "2b", "1/3", "2/3", 0], ["Nb", "2b", "1/3", "2/3", 0.3054], ["C", "2a", 0, 0, 0.4019], ["As", "2b", "1/3", "2/3", 0.6586]], "relaxed_in": "r²SCAN", "starting_structure": "a calculated one from the Open Quantum Materials Database"}, "values": {"sites": {"Hf": {"Vzz_1e21_V_per_m2": 3.67, "asymmetry": 0.0, "isotope": "177Hf", "quadrupole_coupling_size_MHz": 299, "highest_NQR_line_MHz": 64.1}, "Nb": {"Vzz_1e21_V_per_m2": -2.21, "asymmetry": 0.0, "isotope": "93Nb", "quadrupole_coupling_size_MHz": 17.1, "highest_NQR_line_MHz": 2.84}, "C": {"Vzz_1e21_V_per_m2": 0.12, "asymmetry": 0.0}, "As": {"Vzz_1e21_V_per_m2": -3.97, "asymmetry": 0.0, "Vzz_axis": "along c", "isotope": "75As", "quadrupole_coupling_size_MHz": 29.8, "highest_NQR_line_MHz": 14.9}}}, "ground_state": {"method": "r²SCAN", "program": "dft", "energy_above_hull_meV_per_atom": 0, "magnetic_order": "none"}, "notes_on_the_results": {"notes": ["By Löwdin's projections, As's p orbital along the axis of Vzz holds 1.30 electrons, and the two across it 1.22 each on average. These counts move charge from anions to cations, so they compare only between sites with like neighbours, and to about 0.03 electron. In our tests an imbalance of under 0.2 electron followed the gradient poorly.", "At Hf, Nb and C, a coarser mesh of k-points may change the gradient by up to a quarter, or by 0.04 × 10²¹ V/m² where it is small."]}, "run_times": {"this_property": ["r²SCAN single point with electric field gradients (8 atoms, 4,032 k-points): 18 s on 16 vCPUs (AMD EPYC).", "r²SCAN single point with electric field gradients (8 atoms, 2,166 k-points): 42 s on 4 vCPUs (AMD EPYC).", "r²SCAN single point (8 atoms, 900 k-points): 34 s on 4 vCPUs (AMD EPYC).", "Together these used 9.9 vCPU-minutes."]}}